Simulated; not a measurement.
{"formula": "Na2InPuBr6", "space_group": "R3", "property": "electric field gradients and quadrupole couplings", "method": {"name": "r²SCAN+U (U = 1 eV on Pu)", "program": "dft", "known_error": "In our tests on 74 crystals, none a known magnet or with a U, 83 quadrupole couplings lay typically 10% from the measured ones, but small ones can be far off, and in four salts with nearly degenerate d orbitals Fe's Mössbauer splittings were mostly 1.6 to 3 times too large."}, "notes": ["The gradients are for atoms at rest. Vzz is the tensor's principal value of largest size. A coupling is the size of eQVzz/h, for the isotope's tabulated quadrupole moment Q (Stone, IAEA, INDC(NDS)-0833, 2021). A site's number counts its element's sites in the structure's order.", "Spin–orbit coupling is left out, which can move the gradients at and beside In and Pu. In our tests it moved some heavy elements' by next to nothing, and Bi's in Bi₂Se₃ by over half.", "The remaining notes are on the crystal's structure and ground state.", "r²SCAN+U can choose the wrong magnetic order, or give one to a crystal that really has none."], "caution": "The crystal's structure or ground state is in some doubt; see the notes after the results.", "values": {"sites": {"Na1": {"Vzz_1e21_V_per_m2": 0.071, "asymmetry": 0.58, "isotope": "23Na", "quadrupole_coupling_size_MHz": 0.177, "highest_NQR_line_MHz": 0.094}, "Na2": {"Vzz_1e21_V_per_m2": 0.027, "asymmetry": 0.52, "isotope": "23Na", "quadrupole_coupling_size_MHz": 0.068, "highest_NQR_line_MHz": 0.036}, "In": {"Vzz_1e21_V_per_m2": 1.71, "asymmetry": 0.17, "isotope": "115In", "quadrupole_coupling_size_MHz": 31.9, "highest_NQR_line_MHz": 5.3}, "Pu": {"Vzz_1e21_V_per_m2": null}, "Br1": {"Vzz_1e21_V_per_m2": 8.94, "asymmetry": 0.69, "Vzz_axis": "towards a neighbouring Pu", "isotope": "79Br", "quadrupole_coupling_size_MHz": 66.8, "highest_NQR_line_MHz": 35.9}, "Br2": {"Vzz_1e21_V_per_m2": 7.65, "asymmetry": 0.46, "isotope": "79Br", "quadrupole_coupling_size_MHz": 57.1, "highest_NQR_line_MHz": 29.5}}}, "structure": {"cell": {"a": 7.564, "c": 20.65}, "sites": [["Na", "3a", 0, 0, 0], ["Na", "3a", 0, 0, 0.486], ["In", "3a", 0, 0, 0.1966], ["Pu", "3a", 0, 0, 0.6793], ["Br", "9b", -0.0018, 0.3422, 0.4172], ["Br", "9b", 0.0188, 0.6179, 0.2554]], "relaxed_in": "r²SCAN+U (U = 1 eV on Pu)", "starting_structure": "a calculated one from the Alexandria database"}, "ground_state": {"method": "r²SCAN+U", "program": "dft", "energy_above_hull_meV_per_atom": 18, "magnetic_order": "ferromagnetic", "kind_of_order_is_decided_in_this_method": false}, "notes_on_the_results": {"notes": ["In 10²¹ V/m², Vzz comes out as +5.5 (asymmetry 0.62) at Pu. That isn't given as a value, since the f shell may be partly filled, and this calculation can't be relied on for which of its orbitals are filled.", "By Löwdin's projections, Br1's p orbital along the axis of Vzz holds 1.76 electrons, and the two across it 1.86 each on average; Br2's p orbital along the axis of Vzz holds 1.75 electrons, and the two across it 1.86 each on average. These counts move charge from anions to cations, so they compare only between sites with like neighbours, and to about 0.03 electron. In our tests an imbalance of under 0.2 electron followed the gradient poorly.", "The gradients are those of the magnetic state, whose order, uneven filling of the orbitals or slight distortion can give a site a gradient or an asymmetry that the structure's symmetry forbids. Where it makes a site's atoms differ, the largest is given. Vzz runs from +7.01 to +8.94 at Br1 and from +5.41 to +7.65 at Br2. An NQR line leaves out the hyperfine field of that order, which would split it.", "The remaining notes are on the crystal's structure and ground state.", "The ground state's moments on plutonium are the spins alone, without the orbital moments that spin–orbit coupling brings. The real moments on plutonium, and their order, may be quite different, or they may vanish.", "The magnetic order is undecided, since the lowest states are too close to rank with confidence. The spins lie 7.6 Å or more apart and hardly couple, so they would be paramagnetic at all but the lowest temperatures.", "The gap depends on the order: in r²SCAN+U and on the same k-points, another state, with opposed spins and no net moment, has a gap that is 0.07 eV wider.", "An order of the f orbitals strains the crystal by up to 0.2% and shifts atoms by up to 0.04 Å, which is averaged out in the structure that is given.", "The electrons with a U may settle in several states, and this is the lowest that a search found in this cell."]}, "run_times": {"this_property": ["r²SCAN+U single point with electric field gradients (10 atoms, 144 k-points, spin-polarised): 85 s on 16 vCPUs (Intel Xeon).", "r²SCAN+U single point (10 atoms, 144 k-points, spin-polarised): 1.7 min on 16 vCPUs (Intel Xeon).", "Together these used 50 vCPU-minutes."]}}